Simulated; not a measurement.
{"material": "amorphous Mg₀.₉Ta₀.₁O₀.₈₄N₀.₂₁ on GaN", "family": "amorphous insulators on GaN and silicon carbide", "design": {"channel": "GaN", "host": "Mg", "guest": "Ta", "share": 0.1, "nitrogen": 0.2}, "what": "one cell of amorphous Mg₀.₉Ta₀.₁O₀.₈₄N₀.₂₁", "formula": "Mg54Ta6N12O51", "method": "Quenched from the melt with the learned potential PET-MAD, which also gave the vibrations, and relaxed with its cell in r²SCAN (our DFT code). The gap with vibrations is from one snapshot, so its difference from the gap at rest is noisy. A gap is at Γ. It passes over one filled level for every 20 anions, and up to as many empty ones that are spread over fewer than ten atoms. The optical permittivity is from r²SCAN in VASP.", "check_against_measurements": {"summary": "Barriers for holes were compared with 18 photoemission values from three groups, mostly of simple oxides on GaN. A change of insulator within one group's values was 0.63 eV off, against 1.03 eV for predicting no change, but among the metal oxides alone it was hardly better than predicting no change. Barriers for electrons failed the same check (1.6 eV off, no better than no change), and oxynitrides, the interface's own dipole and the other properties are unchecked.", "properties": {"barrier for holes": {"bar": "missed, with an error in a change of 0.63 eV, where 0.5 was allowed and predicting no change gives 1.03", "least_change_taken_as_resolved": "0.65 eV"}}, "failed": {"barrier for electrons": "an error in a change of 1.63 eV, against a bar of 0.50 and 1.60 for predicting no change"}}, "known_limit": "Against 12 measured cases on GaN and SiC, ten of this method's conduction edges were within about 0.8 eV, as often high as low. MgO's was about 3 eV too low, and that of an oxide of Al and Ti 1.5 eV too high. So a change in the barrier for electrons between insulators was no better than predicting none.", "caveats": ["By our own rule, a cell is partly crystallised if its cations' strongest Bragg peak is over half a perfect crystal's. Glassy ones have 0.15 to 0.4 of it, and some lie between.", "The hybrid's gaps of these glasses can miss those of real films by about 2 eV either way. Silica's is 9.9 eV against a measured 8.9 (Afanas'ev and Stesmans, 2000), and MgO's barriers on GaN are 2.3 eV for holes and 0.1 for electrons, against a measured 1.2 and 2.8 (Supardan and colleagues, 2019)."], "quench_ps": 13.8, "partly_crystallised": false, "density_g_cm3": 3.716, "optical_permittivity_zz": 3.361, "gap_ev": {"r2scan": 2.867, "hse06": 3.646, "dielectric_dependent_pbe0": 4.759, "dielectric_dependent_pbe0_with_vibrations": 4.484}, "cations": {"Mg": {"anions_around": 4.389, "median_bond_angstrom": 2.032}, "Ta": {"anions_around": 4.833, "median_bond_angstrom": 1.947}}, "largest_force_left_ev_angstrom": 0.04, "structure_from_learned_potential": {"lattice_angstrom": [[11.478, 0.0, 0.0], [0.0, 11.478, 0.0], [0.0, 0.0, 11.478]], "sites_fractional": [["Mg", 0.3024, 0.4351, 0.2132], ["O", 0.7209, 0.5808, 0.6652], ["Ta", 0.9912, 0.7111, 0.3731], ["O", 0.752, 0.1418, 0.1756], ["Mg", 0.2675, 0.7189, 0.3125], ["Mg", 0.7667, 0.5142, 0.4659], ["O", 0.0111, 0.0296, 0.1795], ["Mg", 0.5786, 0.5545, 0.2787], ["Mg", 0.1197, 0.6303, 0.1316], ["Mg", 0.3751, 0.9827, 0.1678], ["Mg", 0.5384, 0.0687, 0.9575], ["O", 0.3872, 0.0611, 0.8808], ["O", 0.6165, 0.4175, 0.5153], ["O", 0.8923, 0.8616, 0.657], ["Mg", 0.401, 0.5934, 0.0595], ["Mg", 0.6674, 0.9904, 0.1693], ["Mg", 0.4793, 0.9278, 0.6484], ["O", 0.8006, 0.6898, 0.478], ["Mg", 0.1969, 0.6355, 0.8697], ["Mg", 0.9179, 0.1647, 0.1298], ["N", 0.128, 0.3889, 0.5589], ["Mg", 0.1236, 0.8746, 0.9557], ["O", 0.0546, 0.0769, 0.7566], ["O", 0.1729, 0.237, 0.9511], ["O", 0.6788, 0.3104, 0.7107], ["Mg", 0.5137, 0.7955, 0.1763], ["O", 0.2912, 0.1984, 0.6266], ["Mg", 0.7468, 0.8139, 0.3605], ["O", 0.7856, 0.4278, 0.904], ["O", 0.6393, 0.8653, 0.6078], ["Mg", 0.2825, 0.384, 0.6618], ["O", 0.2142, 0.4942, 0.7795], ["O", 0.7663, 0.1262, 0.603], ["Mg", 0.4775, 0.8505, 0.3962], ["O", 0.8812, 0.167, 0.9627], ["O", 0.9904, 0.3549, 0.8186], ["O", 0.1054, 0.5351, 0.9912], ["N", 0.1264, 0.7848, 0.7898], ["O", 0.7425, 0.5006, 0.2958], ["Mg", 0.8088, 0.1171, 0.3412], ["Mg", 0.469, 0.672, 0.8192], ["O", 0.5753, 0.647, 0.1211], ["N", 0.5281, 0.6669, 0.4142], ["Mg", 0.9262, 0.8783, 0.1668], ["Mg", 0.1508, 0.1091, 0.6228], ["Mg", 0.6531, 0.1422, 0.7446], ["Mg", 0.1495, 0.9252, 0.188], ["Mg", 0.839, 0.3608, 0.7502], ["Mg", 0.498, 0.345, 0.4127], ["Mg", 0.034, 0.3792, 0.2445], ["O", 0.516, 0.9298, 0.0654], ["O", 0.0481, 0.7799, 0.074], ["Mg", 0.3964, 0.1763, 0.7574], ["O", 0.6516, 0.3627, 0.1076], ["O", 0.374, 0.8364, 0.2582], ["Mg", 0.3164, 0.1885, 0.2619], ["O", 0.8179, 0.9614, 0.3997], ["O", 0.1364, 0.9269, 0.5936], ["Mg", 0.1713, 0.7539, 0.606], ["Mg", 0.0896, 0.1409, 0.299], ["O", 0.2488, 0.95, 0.042], ["N", 0.5824, 0.5332, 0.8772], ["O", 0.9382, 0.2382, 0.3129], ["O", 0.5136, 0.0959, 0.6614], ["Mg", 0.2833, 0.1248, 0.9981], ["Mg", 0.0623, 0.459, 0.7082], ["O", 0.3752, 0.4318, 0.508], ["Mg", 0.78, 0.9601, 0.5628], ["Mg", 0.2386, 0.2841, 0.4584], ["N", 0.3843, 0.4123, 0.0246], ["O", 0.6097, 0.8804, 0.2874], ["O", 0.6916, 0.2441, 0.3843], ["Ta", 0.7476, 0.5891, 0.8293], ["Mg", 0.0022, 0.2861, 0.4859], ["O", 0.9617, 0.9105, 0.8923], ["Mg", 0.6776, 0.5137, 0.0474], ["O", 0.867, 0.7435, 0.2591], ["Mg", 0.652, 0.8703, 0.7866], ["Mg", 0.8684, 0.5667, 0.2001], ["N", 0.7386, 0.7465, 0.8682], ["Mg", 0.1371, 0.5325, 0.4661], ["Mg", 0.4979, 0.3038, 0.1402], ["Ta", 0.7262, 0.2798, 0.5448], ["O", 0.0313, 0.6668, 0.5374], ["Mg", 0.3852, 0.8854, 0.9278], ["O", 0.4833, 0.8394, 0.7932], ["Mg", 0.2119, 0.9556, 0.4329], ["Mg", 0.2159, 0.3996, 0.9334], ["O", 0.9207, 0.5976, 0.7886], ["Mg", 0.7437, 0.2718, 0.9947], ["N", 0.8587, 0.3728, 0.5536], ["Mg", 0.8879, 0.6875, 0.632], ["O", 0.3463, 0.7007, 0.9378], ["O", 0.8231, 0.6156, 0.0368], ["O", 0.4842, 0.6165, 0.6565], ["O", 0.6797, 0.0207, 0.8593], ["Mg", 0.935, 0.7299, 0.9283], ["Ta", 0.4997, 0.3819, 0.9051], ["O", 0.7833, 0.9026, 0.0809], ["Mg", 0.9509, 0.4513, 0.9669], ["O", 0.2393, 0.0387, 0.2789], ["O", 0.1116, 0.1437, 0.4663], ["O", 0.4684, 0.4216, 0.2656], ["N", 0.0344, 0.5684, 0.2981], ["Mg", 0.4112, 0.113, 0.5294], ["O", 0.3996, 0.2125, 0.4025], ["O", 0.2809, 0.6036, 0.1869], ["N", 0.1917, 0.3112, 0.2758], ["Mg", 0.762, 0.3319, 0.2405], ["O", 0.3828, 0.9448, 0.5042], ["O", 0.9076, 0.3903, 0.1286], ["Mg", 0.6373, 0.7008, 0.5661], ["Ta", 0.4117, 0.593, 0.5101], ["Mg", 0.7139, 0.7536, 0.0431], ["O", 0.4114, 0.1513, 0.1262], ["Mg", 0.5682, 0.4505, 0.6784], ["Ta", 0.0289, 0.9125, 0.7318], ["Mg", 0.8259, 0.003, 0.9442], ["Mg", 0.0287, 0.201, 0.8747], ["N", 0.4278, 0.3573, 0.7641], ["O", 0.584, 0.2332, 0.926], ["N", 0.2686, 0.6677, 0.4859], ["N", 0.1106, 0.8163, 0.3307]]}, "structure_after_r2scan": {"lattice_angstrom": [[11.518, -0.055, 0.12], [-0.055, 11.078, -0.041], [0.12, -0.041, 11.848]], "sites_fractional": [["Mg", 0.3033, 0.4375, 0.2117], ["O", 0.696, 0.5941, 0.6732], ["Ta", 0.9899, 0.7155, 0.3739], ["O", 0.7599, 0.1424, 0.1865], ["Mg", 0.2646, 0.7223, 0.3112], ["Mg", 0.765, 0.5081, 0.4528], ["O", 0.0098, 0.0422, 0.1822], ["Mg", 0.5761, 0.5491, 0.2734], ["Mg", 0.1161, 0.6324, 0.1302], ["Mg", 0.3711, 0.9763, 0.1652], ["Mg", 0.5456, 0.0552, 0.9497], ["O", 0.3913, 0.058, 0.8851], ["O", 0.6134, 0.4175, 0.5173], ["O", 0.8924, 0.8546, 0.6638], ["Mg", 0.3978, 0.5993, 0.055], ["Mg", 0.6721, 0.9926, 0.169], ["Mg", 0.4885, 0.9237, 0.6512], ["O", 0.7981, 0.6839, 0.4783], ["Mg", 0.1933, 0.6349, 0.8667], ["Mg", 0.9208, 0.1798, 0.1265], ["N", 0.1288, 0.3854, 0.5622], ["Mg", 0.1207, 0.872, 0.9552], ["O", 0.0529, 0.0791, 0.7532], ["O", 0.1722, 0.2307, 0.9539], ["O", 0.6853, 0.322, 0.7124], ["Mg", 0.52, 0.7928, 0.1942], ["O", 0.2906, 0.1938, 0.6337], ["Mg", 0.7434, 0.8151, 0.3688], ["O", 0.7911, 0.4365, 0.9093], ["O", 0.6468, 0.8659, 0.6047], ["Mg", 0.2836, 0.3798, 0.663], ["O", 0.213, 0.4888, 0.7813], ["O", 0.7705, 0.126, 0.6104], ["Mg", 0.4761, 0.8572, 0.4001], ["O", 0.8808, 0.1694, 0.9657], ["O", 0.9925, 0.3493, 0.8199], ["O", 0.1058, 0.5353, 0.9915], ["N", 0.1405, 0.7904, 0.7859], ["O", 0.738, 0.4962, 0.2921], ["Mg", 0.816, 0.1184, 0.3443], ["Mg", 0.4634, 0.6656, 0.8111], ["O", 0.5643, 0.6445, 0.1214], ["N", 0.531, 0.6656, 0.411], ["Mg", 0.9177, 0.8938, 0.1861], ["Mg", 0.1442, 0.1153, 0.6194], ["Mg", 0.6546, 0.1469, 0.7477], ["Mg", 0.1417, 0.9267, 0.1815], ["Mg", 0.849, 0.3755, 0.744], ["Mg", 0.5064, 0.331, 0.4091], ["Mg", 0.0337, 0.384, 0.2479], ["O", 0.5398, 0.9151, 0.0665], ["O", 0.0435, 0.7914, 0.0844], ["Mg", 0.3941, 0.1717, 0.7601], ["O", 0.6534, 0.3627, 0.1048], ["O", 0.38, 0.8389, 0.2649], ["Mg", 0.3222, 0.1879, 0.2657], ["O", 0.8325, 0.9593, 0.4054], ["O", 0.1274, 0.9284, 0.5906], ["Mg", 0.1799, 0.7586, 0.5978], ["Mg", 0.0925, 0.1493, 0.2963], ["O", 0.2512, 0.9431, 0.0407], ["N", 0.5828, 0.5396, 0.8799], ["O", 0.942, 0.2458, 0.3244], ["O", 0.5161, 0.0996, 0.6645], ["Mg", 0.2884, 0.1249, 0.0027], ["Mg", 0.0638, 0.4574, 0.7097], ["O", 0.3759, 0.4201, 0.5036], ["Mg", 0.7926, 0.9587, 0.5649], ["Mg", 0.244, 0.2881, 0.4564], ["N", 0.3873, 0.4105, 0.0218], ["O", 0.6152, 0.8899, 0.2939], ["O", 0.6893, 0.2387, 0.3931], ["Ta", 0.7482, 0.5888, 0.8238], ["Mg", 0.0031, 0.2871, 0.4828], ["O", 0.9659, 0.9123, 0.8934], ["Mg", 0.678, 0.521, 0.0458], ["O", 0.8649, 0.7505, 0.269], ["Mg", 0.6674, 0.8635, 0.7754], ["Mg", 0.8612, 0.5769, 0.2048], ["N", 0.7541, 0.7489, 0.8716], ["Mg", 0.1329, 0.5309, 0.4668], ["Mg", 0.4975, 0.3048, 0.1318], ["Ta", 0.7262, 0.2793, 0.5487], ["O", 0.033, 0.6721, 0.5307], ["Mg", 0.3749, 0.8784, 0.9143], ["O", 0.4957, 0.8373, 0.7957], ["Mg", 0.189, 0.9674, 0.427], ["Mg", 0.219, 0.3977, 0.9327], ["O", 0.9054, 0.5602, 0.7463], ["Mg", 0.7462, 0.2784, 0.9875], ["N", 0.8577, 0.3747, 0.5446], ["Mg", 0.8866, 0.6781, 0.6216], ["O", 0.3433, 0.6973, 0.9301], ["O", 0.8126, 0.6291, 0.0569], ["O", 0.467, 0.6162, 0.6499], ["O", 0.6869, 0.0175, 0.8539], ["Mg", 0.899, 0.7656, 0.984], ["Ta", 0.5015, 0.3823, 0.9017], ["O", 0.7919, 0.8989, 0.0754], ["Mg", 0.9568, 0.4406, 0.9697], ["O", 0.236, 0.038, 0.2714], ["O", 0.1168, 0.1377, 0.4613], ["O", 0.4667, 0.4105, 0.266], ["N", 0.0279, 0.5685, 0.2967], ["Mg", 0.4081, 0.1086, 0.5385], ["O", 0.3983, 0.1985, 0.4062], ["O", 0.2777, 0.6089, 0.1818], ["N", 0.1937, 0.3147, 0.2794], ["Mg", 0.7558, 0.3254, 0.2365], ["O", 0.3855, 0.9345, 0.5186], ["O", 0.9142, 0.3731, 0.1265], ["Mg", 0.6349, 0.6986, 0.5589], ["Ta", 0.4111, 0.5872, 0.5033], ["Mg", 0.6748, 0.7737, 0.0271], ["O", 0.4132, 0.147, 0.1276], ["Mg", 0.567, 0.4541, 0.6762], ["Ta", 0.0306, 0.9086, 0.7338], ["Mg", 0.828, 0.0055, 0.94], ["Mg", 0.03, 0.1945, 0.8769], ["N", 0.4286, 0.3588, 0.7662], ["O", 0.5882, 0.2304, 0.922], ["N", 0.2689, 0.6608, 0.4763], ["N", 0.1096, 0.822, 0.3289]]}, "run_times": ["r²SCAN and HSE06 on the channel's crystal in our DFT code (4 atoms): 11 s on 16 vCPUs (Intel Xeon).", "melt, quench and vibrations of the glass with PET-MAD, 6 runs (123 atoms): 1,628 to 2,314 s each on 4 vCPUs (AMD EPYC, Intel Xeon).", "r²SCAN relaxation of the glass in our DFT code, 6 runs (123 atoms): 227 to 391 s each on 16 vCPUs (Intel Xeon).", "levels of the glass in our DFT code, once with HSE06 and twice with dielectric-dependent PBE0, 6 runs (123 atoms): 436 to 1,116 s each on 16 vCPUs (Intel Xeon).", "melt and quench of the insulator on the channel with PET-MAD, 10 runs (312 atoms): 1,355 to 4,244 s each on 16 vCPUs (AMD EPYC).", "r²SCAN relaxation of the stack in our DFT code, 10 runs (402 atoms): 298 to 952 s each on 16 vCPUs (Intel Xeon)."]}